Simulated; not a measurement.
{"formula": "LiBa4Sb3O12", "space_group": "Im-3m", "property": "lattice thermal conductivity", "of": {"temperature_K": 300}, "method": {"name": "the phonons' Boltzmann equation with three-phonon, four-phonon and isotope scattering, and wave-like tunnelling between branches, on forces from r²SCAN", "program": "The DFT code, phono3py 4.13 and FourPhonon 1.3, with our own scripts for the force constants", "known_error": "In our tests near 300 K, some in PBEsol, crystals that were too anharmonic for this method or had imaginary modes came out at 0.3 to 4 times the measured value."}, "notes": ["The crystal is taken as perfectly ordered, and any mixing of its elements on one kind of site, as in a solid solution, would usually lower the conductivity, and greatly if their masses differ widely.", "Wavevectors q are in the reciprocal axes of the conventional cell.", "The values leave out spin–orbit coupling.", "The remaining notes are on the crystal's structure and ground state.", "The gap in r²SCAN is typically 20 to 30% too narrow, by our tests."], "caution": "Some of these results are doubtful; see the notes after them.", "values": {"conductivity_W_per_m_K": null}, "structure": {"cell": {"a": 8.239}, "sites": [["Li", "2a", 0, 0, 0], ["Ba", "8c", 0.25, 0.25, 0.25], ["Sb", "6b", 0, 0.5, 0.5], ["O", "12d", 0.25, 0, 0.5], ["O", "12e", 0.269, 0, 0]], "relaxed_in": "r²SCAN", "starting_structure": "a calculated one from the Materials Project"}, "ground_state": {"method": "r²SCAN", "program": "dft", "energy_above_hull_meV_per_atom": 0, "magnetic_order": "none"}, "notes_on_the_results": {"notes": ["The conductivity isn't settled, since at 300 K the calculated widths of its phonons are on average 8.0% of their frequencies, and we trust this perturbation theory only up to 8%. Without four-phonon scattering, whose calculated rates are unsure once they are so high, the mean width would be 2.5%. The fitted force constants give no imaginary phonon.", "The solution itself came to 2.13 W/(m K), as a mean over directions. That and the figures below may be far off, and count as no values. In our tests, crystals that were too anharmonic mostly came out at 0.4 to 0.9 times their measured conductivities, but CuI at 4 times. The force constants were fitted to the forces in 34 randomly displaced supercells, with Born charges found by perturbation theory with r²SCAN.", "The heat capacity is 2.43 MJ/(m³ K). In displacements as large as classical thermal motion's, the cubic forces are 17% of the harmonic ones. The strongest bonds set that figure, which says little of a loosely held atom. Over all the modes, most of which carry little heat, the phonons' widths are on average 8.0% of their frequencies, and would be 2.5% without four-phonon scattering. Four-phonon collisions make 22% of the scattering of those that carry the heat.", "Half of the heat is carried by phonons below 47 cm⁻¹, and nine tenths below 302, in a spectrum that reaches 752 and whose widest gap runs from 437 to 491. Half is carried by free paths of over 13 nm, in modes that hold 0.46% of the heat capacity. Half is carried by phonons that are faster than 2.8 km/s, and half by those that live longer than 4.9 ps. These medians follow whichever modes still carry the heat, so more scattering can raise them.", "By frequency, in steps of 50 cm⁻¹ from zero, the shares of the heat are 51, 12, 13, 9, 1, 4, 4 and 2%, with 5% above 400. By branch, counted from the lowest at each wavevector, the first 6 carry 14, 22, 21, 1, 1 and 3%, and the other 54 together 39%.", "These are the 8 modes with the largest shares of the heat on this mesh of 343 wavevectors, each with its number of equivalent wavevectors, its frequency, speed and lifetime, and their joint share: branch 3 at q = (1/7, 1/7, 0), ×12, 47 cm⁻¹, 5.4 km/s, 11 ps, 17.6%; branch 2 at q = (1/7, 1/7, 0), ×12, 29 cm⁻¹, 3.4 km/s, 21 ps, 13.4%; branch 1 at q = (1/7, 1/7, 0), ×12, 25 cm⁻¹, 2.9 km/s, 12 ps, 5.6%; branch 2 at q = (2/7, 1/7, 1/7), ×24, 46 cm⁻¹, 2.8 km/s, 7.9 ps, 5.2%; branch 3 at q = (2/7, 0, 0), ×6, 61 cm⁻¹, 4.6 km/s, 6.8 ps, 3.4%; branch 2 at q = (2/7, 0, 0), ×6, 40 cm⁻¹, 3.1 km/s, 12 ps, 2.7%; branch 1 at q = (2/7, 0, 0), ×6, 40 cm⁻¹, 3.1 km/s, 12 ps, 2.7%; branch 1 at q = (2/7, 1/7, 1/7), ×24, 43 cm⁻¹, 2.6 km/s, 4.4 ps, 2.5%. The modes nearest Γ also stand for the longer waves that the mesh misses, so their shares, and those of the lowest frequencies, depend on the mesh. The four-phonon rates are sampled at random, so the lifetime and share of a mode that is scattered mostly that way can be far off.", "It would be 40% higher without four-phonon scattering, 1% higher with one isotope of each element, and the same by relaxation times. Tunnelling between modes gives 23% of it, or 0.49 W/(m K), which is left out of the shares of the heat above. Our own correction for the longest sound waves, which phono3py's mesh samples poorly, gives 14% of the conductivity. In grains of 100 nm, whose walls scatter every phonon, it is 1.77 W/(m K), or 83% as much. That includes 0.49 W/(m K) of tunnelling, which was calculated again with the walls' scattering added to the modes' widths. Of the heat in those grains, tunnelling aside, half is carried below 88 cm⁻¹ and nine tenths below 327, and the lowest three branches carry 46%. Tunnelling isn't calculated again for the mean values without four-phonon scattering and with one isotope of each element, but is held at 0.49 W/(m K).", "By the fitted force constants, the lowest optical mode at Γ is 63 cm⁻¹, with 100% of its kinetic energy on Ba; and the lowest mode of the waves that double the cell, at N, is 62 cm⁻¹, moving the atoms mostly across the wavevector, with 88% of its kinetic energy on Ba. A mode can be low because its atoms are heavy, so these shares needn't show which atom is held most loosely.", "At 300 K its phonons are strongly damped. Heat then also shifts their frequencies, which is left out, and can change the value by a third or more. This cell is nearly made up of copies of a smaller one, whose branches it folds together, so tunnelling's share isn't settled. In our test, on structures that a learned potential relaxed and with its forces, practically pure MgO, Si and AlN in cells of 16 to 64 atoms got 11 to 25% less conductivity than in their own cells, and up to 22% of it counted as tunnelling, against under 1%.", "A separate calculation of its harmonic spectrum, by frozen waves, found no imaginary mode at its own wavevectors."]}, "run_times": {"this_property": ["Drawing of randomly displaced supercells: 2 s on 4 vCPUs (AMD EPYC).", "r²SCAN single point, 22 runs: from 8 s (100 atoms, 2 k-points) to 24 s (100 atoms, 9 k-points) on 16 vCPUs (AMD EPYC), summing to 4.1 min.", "r²SCAN single point, 16 runs: from 11 s (80 atoms, 1 k-point) to 18 s (80 atoms, 2 k-points) on 4 vCPUs (AMD EPYC), summing to 4.0 min.", "r²SCAN DFPT permittivity and Born charges with their ground state (20 atoms, 4×4×4 k-mesh, further k-points of its own for the field's response): 17 s on 16 vCPUs (AMD EPYC).", "phono3py and FourPhonon, phonon Boltzmann transport with three-phonon scattering and randomly sampled four-phonon processes, after a fit of force constants to given forces (20 atoms, 343 three-phonon q-points): 84 s on 16 vCPUs (AMD EPYC).", "Together these used 1.8 vCPU-hours."]}}